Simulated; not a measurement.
{"formula": "Ba3Ga2Ge4", "space_group": "C2/m", "property": "optical response and colour of a metal", "method": {"name": "r²SCAN", "program": "dft", "known_error": "In our tests on 21 metals, its reflectance near 633 nm missed the measured one by 4 percentage points in the median, but by 19 to 28 in copper, TiN and AuAl₂, and in an earlier test by 38 in VN."}, "notes": ["The spectrum is that of independent particles, without local fields or spin–orbit coupling. The free electrons' damping isn't calculated, but taken as 0.1 eV. The transitions between bands are smeared by 0.1 eV, and their lifetimes, which would smooth peaks and dips, are left out.", "A reflectance is a flat surface's at normal incidence, and the colour is that of its mirror reflection in daylight. They and ε are means over polarisations. The film is free-standing and has that mean ε, and the sunlight is AM1.5G. The sphere is far smaller than the wavelength, and a value for a range is a mean over photon energy.", "The lowest plasmon is taken as the first energy at which ε₁ rises through zero with an ε₂ under 2, or under 5 if that zero is sharp. The strongest peak of energy loss can lie far higher. Over 8 eV ε₁ often grazes zero, so the plasmon can be many eV wide, and another zero could have counted. Its energy hasn't been tested against measurement."], "caution": "The crystal's structure or ground state is in some doubt; see the notes after the results.", "values": {"unscreened_plasma_energy_of_free_electrons_eV": 2.96, "least_unscreened_plasma_energy_over_polarisations_eV": 2.57, "polarisation_of_plasmon_and_onset": "in the direction in which the crystal conducts best", "lowest_plasmon_eV": 11.29, "interband_onset_eV": null, "reflectance_percent": {"450 nm": 43, "550 nm": 41, "633 nm": 39, "650 nm": 38}, "permittivity_at_633_nm": {"ε1": 9.7, "ε2": 12}, "interband_ε2": {"0.5 eV": 28, "0.75 eV": 13, "1 eV": 8.5, "1.25 eV": 8.6, "1.5 eV": 9.2, "2 eV": 12, "3 eV": 15, "5 eV": 7.9}, "colour_CIELAB": {"L*": 70, "a*": -1, "b*": -3, "C*": 3}, "sunlight_absorbed_by_an_opaque_piece_percent": 58, "daylight_through_a_10_nm_film_percent": 31, "width_of_hyperbolic_range_eV": 0.0, "absorption_of_a_small_sphere_in_water_um2_per_um3": {"400 to 700 nm": 11, "700 to 1350 nm": 8.0}, "mean_interband_ε2_from_800_to_2500_nm": 12}, "structure": {"cell": {"a": 12.864, "b": 4.294, "c": 9.079, "beta": 90.05}, "sites": [["Ba", "2a", 0, 0, 0], ["Ba", "4i", 0.3345, 0, 0.333], ["Ga", "4i", 0.4103, 0, 0.7417], ["Ge", "4i", 0.074, 0, 0.4058], ["Ge", "4i", 0.2567, 0, 0.9207]], "relaxed_in": "r²SCAN", "starting_structure": "a calculated one from the Alexandria database"}, "ground_state": {"method": "r²SCAN", "program": "dft", "energy_above_hull_meV_per_atom": 23, "magnetic_order": "none"}, "notes_on_the_results": {"notes": ["The free electrons' plasma energy is 2.96 eV (3.3 along b, 2.9 at 18° from a and 2.6 at 18° from c). The plasmon is given for light polarised in the direction in which the crystal conducts best. That polarisation's ε₁ first rises through zero at 0.93 eV, but with an ε₂ of 10 that is too damped to count as a plasmon. The lowest zero that is sharp, or has little loss, is the plasmon at 11.29 eV.", "Up to 8 eV, the mean ε₂ of the transitions between bands has a local peak of 15 at 2.8 eV. For light polarised in the direction in which the crystal conducts best, the ε₂ of the transitions between bands is already over 1 at 0.3 eV, the lowest energy that is looked at, so no onset is given. A clear window, in which it stays under 1 just above the plasmon, is looked for only where the plasmon lies under 5 eV.", "At 633 nm, by axis, ε is 7.4 + 6.5i at 42° from c, 11 + 13i along b and 11 + 16i at 42° from a. Depending on the polarisation, the reflectance runs from 29 to 45%, a contrast of 16 points.", "Between 0.5 and 5 eV, a small sphere of it in water absorbs with its most prominent peak at 1.03 eV, where its cross-section for each volume is 10 μm² per μm³ and ε is −2.6 + 6.4i for the polarisation that absorbs most. By 5 eV that cross-section has risen further, to 66. The sphere's plasmon needs ε₁ near −3.5 and a small ε₂.", "From 3.03 eV to 5.35 eV, ε₁ is negative for one polarisation and positive for another, and that is the widest of several such stretches. But to count as hyperbolic it has to be larger in size than ε₂ in both, and no such range is 0.05 eV wide. Within that stretch it comes nearest at 4.36 eV, where ε is −5.6 + 9.6i along b and 5.9 + 10i at 34° from a.", "The remaining notes are on the crystal's structure and ground state.", "The crystal's relaxation moved far from the starting structure."]}, "run_times": {"this_property": ["r²SCAN single point with independent-particle optics (9 atoms, 240 k-points, 60-point k-mesh for the optics, 141 bands, k·p interpolation between the k-points): 83 s on 4 vCPUs (AMD EPYC)."]}}